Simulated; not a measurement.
{"formula": "Sr3Y2O6", "space_group": "I4/mmm", "property": "band gap under pressure", "method": {"name": "r²SCAN, from cells of slightly less and more volume with the shape and atoms relaxed, at 0 K", "program": "dft", "known_error": "In our tests of r²SCAN on nine mostly stiff crystals without moments, the gap's dE/d ln V was on average 1.0 eV from the measured one and its dE/dP 7 meV per GPa, though a soft crystal's error per GPa can be many times that."}, "notes": ["The remaining notes are on the crystal's structure and ground state.", "The gap in r²SCAN is typically 20 to 30% too narrow, by our tests."], "caution": "Some of these results are doubtful; see the notes after them.", "values": {"gap_slope_with_pressure_meV_per_GPa": 60.7, "gap_slope_with_log_volume_eV": -5.78, "least_direct_gap_slope_with_log_volume_eV": -4.25, "hydrostatic_bulk_modulus_GPa": 95.3}, "structure": {"cell": {"a": 4.294, "c": 20.371}, "sites": [["Sr", "2a", 0, 0, 0], ["Sr", "4e", 0, 0, 0.1824], ["Y", "4e", 0, 0, 0.4001], ["O", "4e", 0, 0, 0.2966], ["O", "8g", 0, 0.5, 0.0794]], "relaxed_in": "r²SCAN", "starting_structure": "a calculated one from the Open Quantum Materials Database"}, "ground_state": {"method": "r²SCAN", "program": "dft", "energy_above_hull_meV_per_atom": 179, "band_gap_eV": 3.23, "magnetic_order": "none"}, "notes_on_the_results": {"notes": ["With 2% less and more volume (steps of 0.02 in ln V), and the shape and atoms relaxed, the pressure changes by +1.98 and −1.83 GPa, which is a bulk modulus of 95.3 GPa. Each 1% of volume changes a by 0.29% and c by 0.41%.", "The r²SCAN gap changes by +116 meV when squeezed and by −116 meV when stretched, so dE/d ln V is −5.78 eV and dE/dP is 60.7 meV per GPa.", "The least direct gap changes by +84 meV when squeezed and by −86 meV when stretched, so its dE/d ln V is −4.25 eV and its dE/dP is 44.6 meV per GPa.", "A small strain leads to a lower energy, so the structure may be unstable, and these results are for it with its symmetry kept."]}, "run_times": {"this_property": ["r²SCAN relaxation in a fixed cell, 5 runs (11 atoms, 243 k-points): from 6 s (1 step) to 13 s (6 steps) on 16 vCPUs (AMD EPYC), summing to 42 s.", "r²SCAN single point with band energies, 3 runs (11 atoms, 64 k-points, bands at 27 k-points): 8 to 9 s each on 4 vCPUs (AMD EPYC), summing to 26 s.", "Together these used 13 vCPU-minutes."]}}